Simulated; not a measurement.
{"formula": "MoN", "space_group": "P6_3mc", "property": "phonon spectrum", "method": {"name": "harmonic phonons by finite displacements in r²SCAN", "program": "Our DFT code for the forces and phonopy 4.13 for the interpolation, with our own scripts for the force constants and sums", "known_error": "In our tests of r²SCAN, 11 of 136 crystals with a measured structure had an imaginary mode, and in 7 crystals whose lowest mode was at 20i to 73i cm⁻¹, VASP's lay within 9 cm⁻¹ of it."}, "notes": ["The force constants are from frozen waves at 4 distinct wavevectors, on a superlattice that is at least 11 Å across.", "The electrons are smeared by 0.15 eV, which weakens any anomaly that comes from the Fermi surface.", "The zone's boundary is listed only where a wave doubles the cell.", "In a metal an imaginary mode can depend on the functional: in our test on a compound without moments, one of about 70i cm⁻¹ in r²SCAN was a real 75 in PBEsol.", "The k-points can move a metal's low modes far: in our tests a denser mesh raised one by half in one metal, and made a large imaginary one real in another.", "The dispersion's lines are in the reciprocal axes of the conventional cell, and run from Γ up to the wave that doubles the primitive cell. A point with * is interpolated, which is least sure for the lowest branches, and can make a real mode imaginary.", "A negative frequency is an imaginary one."], "caution": "Some of these results are doubtful; see the notes after them.", "structure": {"cell": {"a": 5.737, "c": 5.638}, "sites": [["Mo", "2a", 0, 0, 0], ["Mo", "6c", 0.4858, 0.5142, 0.0066], ["N", "2b", "1/3", "2/3", 0.7313], ["N", "6c", 0.1665, 0.8335, 0.263]], "relaxed_in": "r²SCAN", "starting_structure": "a measured one from the Crystallography Open Database"}, "values": {"has_imaginary_modes": true, "most_imaginary_frequency_cm-1": -106, "most_imaginary_at": "Γ", "highest_frequency_cm-1": 646, "optical_frequencies_at_gamma_cm-1": [-106, -106, -92, 21, 21, 80, 167, 169, 169, 183, 183, 204, 204, 208, 208, 242, 262, 283, 283, 303, 339, 431, 431, 443, 443, 450, 460, 482, 482, 503, 508, 511, 523, 523, 531, 531, 571, 571, 588, 588, 589, 594, 622, 622, 646], "frequencies_at_zone_boundary_cm-1": {"M": [-69, 132, 141, 142, 143, 146, 167, 183, 185, 185, 189, 192, 198, 211, 223, 225, 235, 240, 268, 274, 282, 293, 304, 310, 438, 439, 453, 466, 471, 472, 476, 490, 502, 513, 518, 521, 531, 536, 540, 561, 561, 567, 575, 587, 594, 594, 611, 616], "A": [-20, -20, -20, -20, 61, 61, 141, 141, 141, 141, 202, 202, 202, 202, 227, 227, 251, 251, 254, 254, 254, 254, 270, 270, 450, 450, 450, 450, 489, 489, 493, 493, 501, 501, 501, 501, 561, 561, 561, 561, 563, 563, 585, 585, 585, 585, 596, 596], "L": [50, 50, 158, 158, 166, 166, 181, 181, 184, 184, 218, 218, 231, 231, 240, 240, 252, 252, 260, 260, 265, 265, 302, 302, 430, 430, 446, 446, 461, 461, 482, 482, 500, 500, 507, 507, 532, 532, 565, 565, 579, 579, 599, 599, 602, 602, 618, 618]}, "dispersion_cm-1": {"(ζ, 0, 0)": {"ζ = 0": [-106, -106, -92, 0, 0, 0, 21, 21, 80, 167, 169, 169, 183, 183, 204, 204, 208, 208, 242, 262, 283, 283, 303, 339, 431, 431, 443, 443, 450, 460, 482, 482, 503, 508, 511, 523, 523, 531, 531, 571, 571, 588, 588, 589, 594, 622, 622, 646], "ζ = 1/4*": [-85, 80, 84, 87, 97, 101, 133, 136, 149, 169, 180, 182, 186, 191, 215, 217, 218, 222, 251, 266, 282, 288, 302, 329, 436, 441, 442, 452, 459, 470, 479, 487, 493, 508, 513, 525, 531, 535, 537, 565, 568, 577, 584, 589, 589, 611, 614, 635], "ζ = 1/2": [-69, 132, 141, 142, 143, 146, 167, 183, 185, 185, 189, 192, 198, 211, 223, 225, 235, 240, 268, 274, 282, 293, 304, 310, 438, 439, 453, 466, 471, 472, 476, 490, 502, 513, 518, 521, 531, 536, 540, 561, 561, 567, 575, 587, 594, 594, 611, 616]}, "(ζ, ζ, 0)": {"ζ = 0": [-106, -106, -92, 0, 0, 0, 21, 21, 80, 167, 169, 169, 183, 183, 204, 204, 208, 208, 242, 262, 283, 283, 303, 339, 431, 431, 443, 443, 450, 460, 482, 482, 503, 508, 511, 523, 523, 531, 531, 571, 571, 588, 588, 589, 594, 622, 622, 646], "ζ = 1/3*": [119, 119, 153, 155, 158, 158, 174, 174, 192, 192, 193, 202, 204, 204, 226, 230, 230, 232, 267, 282, 282, 298, 298, 302, 443, 443, 445, 469, 472, 472, 474, 500, 500, 508, 514, 533, 533, 546, 546, 562, 562, 572, 572, 578, 580, 599, 607, 607], "ζ = 1/2": [-69, 132, 141, 142, 143, 146, 167, 183, 185, 185, 189, 192, 198, 211, 223, 225, 235, 240, 268, 274, 282, 293, 304, 310, 438, 439, 453, 466, 471, 472, 476, 490, 502, 513, 518, 521, 531, 536, 540, 561, 561, 567, 575, 587, 594, 594, 611, 616]}, "(0, 0, ζ)": {"ζ = 0": [-106, -106, -92, 0, 0, 0, 21, 21, 80, 167, 169, 169, 183, 183, 204, 204, 208, 208, 242, 262, 283, 283, 303, 339, 431, 431, 443, 443, 450, 460, 482, 482, 503, 508, 511, 523, 523, 531, 531, 571, 571, 588, 588, 589, 594, 622, 622, 646], "ζ = 1/4*": [-83, -83, -60, 26, 26, 80, 86, 86, 127, 164, 164, 198, 199, 199, 203, 203, 217, 217, 248, 259, 277, 277, 290, 315, 444, 444, 445, 445, 469, 471, 487, 487, 502, 506, 516, 516, 523, 538, 538, 568, 568, 583, 583, 584, 586, 611, 611, 632], "ζ = 1/2": [-20, -20, -20, -20, 61, 61, 141, 141, 141, 141, 202, 202, 202, 202, 227, 227, 251, 251, 254, 254, 254, 254, 270, 270, 450, 450, 450, 450, 489, 489, 493, 493, 501, 501, 501, 501, 561, 561, 561, 561, 563, 563, 585, 585, 585, 585, 596, 596]}}, "density_of_states": {"bin_width_cm-1": 40, "percent_of_modes": [0, 2, 3, 7, 10, 12, 7, 6, 0, 0, 3, 10, 11, 8, 12, 6, 0], "percent_imaginary": 1.4}, "mean_frequency_cm-1": null, "zero_point_energy_meV_per_atom": null, "vibrational_entropy_J_per_K_mol_atoms": null, "isochoric_heat_capacity_J_per_K_mol_atoms": null}, "ground_state": {"method": "r²SCAN", "program": "our DFT code", "energy_above_hull_meV_per_atom": 33, "magnetic_order": "none"}, "notes_on_the_results": {"notes": ["The imaginary modes weren't calculated again with more k-points, although too few can make one where the bands are steep.", "There are imaginary modes at 3 of the 4 wavevectors that were calculated. The lowest calculated mode is 106i cm⁻¹ at Γ. It has 95% of its kinetic energy on Mo, and moves the atoms mostly perpendicular to c. Mo moves furthest. So the crystal, as calculated, would distort at 0 K, unless zero-point motion prevents it. Heat can make such a structure stable, which harmonic phonons can't show.", "The sums over the modes don't count as values, since they need every mode to be real. With every imaginary mode, which is 1.4% of all, taken as a real one of the same size, the sums over the zone give a mean frequency of 363 cm⁻¹, a zero-point energy of 67.4 meV per atom, and at 298 K an entropy of 18.4 and a heat capacity of 19.0 J/(K·mol of atoms). The lowest gap in the spectrum runs from 339 to 428 cm⁻¹."]}, "run_times": {"this_property": ["Our DFT code, r²SCAN single point, 47 runs: from 14 s (16 atoms, 10×10×10 k-mesh) to 5.3 min (32 atoms, 500 k-points) on 16 vCPUs, summing to 1.9 h.", "phonopy, phonon spectrum and thermal properties from given force constants (16 atoms): 3 s on 4 vCPUs (AMD EPYC).", "phonopy, phonon density of states from given force constants (16 atoms): 2 s on 4 vCPUs (AMD EPYC).", "phonopy, phonon dispersion from given force constants (16 atoms): 2 s on 4 vCPUs (AMD EPYC).", "Together these used 31 vCPU-hours."]}}